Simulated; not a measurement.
{"formula": "Li2CaCeS4", "space_group": "P2/m", "property": "refractive index and optical absorption", "method": {"name": "r²SCAN by independent particles, moved to HSE06's gap, without excitons, local fields, phonons or spin–orbit coupling", "program": "dft", "known_error": "In our tests on 54 crystals with direct gaps over 1.2 eV, it missed the refractive index measured below the gap by 3% on average, while Abbe numbers were about a quarter too high, and absorption near the edge was often only half the measured."}, "notes": ["r²SCAN misplaces the f levels of Ce, so the transitions from or to them are unreliable.", "The onsets share the error of HSE06's gap. In our three tests on gaps that end in an empty f level, HSE06 without spin–orbit coupling lay 0 to 1.1 eV above the measured optical gap.", "Coordinates of k are in the reciprocal axes of the conventional cell.", "The remaining notes are on the crystal's structure and ground state.", "r²SCAN leaves the 4f electron of trivalent Ce at the Fermi level, which can make an insulator a metal. A partly filled 4f shell has several states in r²SCAN, and a calculation can end in one that is up to 0.1 eV per atom above the lowest.", "The gap in r²SCAN is typically 20 to 30% too narrow, by our tests."], "caution": "Some of these results are doubtful; see the notes after them.", "values": {"refractive_index_at_long_wavelengths": 2.38, "electronic_permittivity": 5.66, "refractive_index_at_589_nm": 2.63, "refractive_index_at_589_nm_by_polarisation": {"at 52° from a": 2.49, "along b": 2.64, "at 32° from c": 2.74}, "birefringence_at_long_wavelengths": 0.18, "birefringence_at_589_nm": 0.249, "abbe_number": null, "onset_of_direct_absorption_at_1_per_μm_eV": 2.44, "onset_above_band_gap_eV": 0.37, "onset_of_direct_absorption_at_10_per_μm_eV": 2.91, "direct_absorption_at_589_nm_per_μm": 0, "efficiency_of_an_ideal_solar_cell_0.5_μm_thick_by_direct_absorption_percent": 11.6}, "structure": {"cell": {"a": 6.516, "b": 4.011, "c": 6.836, "beta": 109.68}, "sites": [["Li", "1a", 0, 0, 0], ["Li", "1f", 0, 0.5, 0.5], ["Ca", "1e", 0.5, 0.5, 0], ["Ce", "1g", 0.5, 0, 0.5], ["S", "2m", 0.2502, 0, 0.7406], ["S", "2n", 0.247, 0.5, 0.2591]], "relaxed_in": "r²SCAN", "starting_structure": "a calculated one from the Alexandria database"}, "ground_state": {"method": "r²SCAN", "program": "dft", "energy_above_hull_meV_per_atom": 32, "magnetic_order": "none"}, "notes_on_the_results": {"notes": ["Every transition is moved up by 1.15 eV, which makes the least direct gap 2.34 eV, as in HSE06. The band gap in HSE06 is 2.07 eV, and without phonons nothing is absorbed between the two.", "The transition across r²SCAN's least direct gap, at a point near k = (0.11, 0.07, −0.22), is forbidden or nearly so: its Kane energy 2|p|²/m is under 0.01 eV. The first transition at that point whose mean Kane energy is 1 eV or more lies 3.01 eV higher.", "Some polarisation reaches 1 per μm at 2.41 eV, and at 2.55 eV all of them do, a spread of 0.15 eV. The first polarisation lies at 43° from a and the last at 7° from c, 74° apart.", "Up to 9 eV, the mean ε₂, smoothed by 0.1 eV, has peaks of 5.7 at 3.2 eV, 4.1 at 5.9 eV and 8.1 at 8.0 eV.", "The mean index rises by 0.4153 from 656 to 486 nm, for an Abbe number of 3.9, which doesn't count, since the crystal absorbs at or near those wavelengths.", "Sunlight (AM1.5G) offers 13.1 mA/cm² above the band gap of 2.07 eV, of which a film 500 nm thick on a mirror, with no reflection at its front, absorbs 7.2 by direct transitions. With only the radiative loss of a perfect absorber with that gap, a film's efficiency would be 11.6%.", "Spin–orbit coupling, which is left out, narrows the least direct gap by 0.10 eV, and may move the onsets by as much.", "The remaining notes are on the crystal's structure and ground state.", "Its Ce comes out tetravalent, with no moment, which is doubtful in a compound without N, O, F or Cl: in our tests Ce was trivalent in all 30 such compounds that had a gap and a measured structure, though most of their formulas ask for that. So the real crystal, if it exists, may have moments on Ce, and then a narrower gap or none, whatever the method's usual error."]}, "run_times": {"this_property": ["HSE06 single point with band energies, 2 runs (8 atoms, 96 k-points): 44 s (bands at 4 k-points) and 70 s (bands at 1 k-point) on 16 vCPUs.", "r²SCAN single point with independent-particle optics (8 atoms, 96 k-points, 24-point k-mesh for the optics, 76 bands, k·p interpolation between the k-points): 38 s on 4 vCPUs (Intel Xeon).", "r²SCAN single point with independent-particle optics (8 atoms, 96 k-points, 1 k-point for the optics, 29 empty bands): 13 s on 4 vCPUs (Intel Xeon).", "Together these used 34 vCPU-minutes."]}}